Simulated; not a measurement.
{"formula": "ZnGeAs2", "space_group": "I-42d", "property": "sound speeds, the Debye temperature, and rough estimates of the thermal conductivity", "method": {"name": "Christoffel's equation for sound, starting from the crystal as relaxed in vdW-DF-cx", "program": "VASP 6.6.1", "run_in": "vdW-DF-cx", "by_quantity": ["Debye temperature, longitudinal speed of sound, transverse speed of sound: vdW-DF-cx, from the elastic constants"], "in_general": "The elastic constants, from strained cells in the ground state's own method, give the speeds and the Debye temperature. Cahill's model gives the conductivity of a glass, and Slack's formula a rough one for the crystal, with no scattering calculated and the anharmonicity guessed from Poisson's ratio. In our test on 51 measured crystals, with r²SCAN's elastic constants, Slack's was typically off by a factor of 2.6, either way. The ground state's own program gives the stresses. Our own scripts fit the elastic constants to them, and apply the published formulas."}, "structure": {"cell": {"a": 5.668, "c": 11.202}, "sites": [["Zn", "4a", 0, 0, 0], ["Ge", "4b", 0, 0, 0.5], ["As", "8d", 0.2491, 0.25, 0.125]], "relaxed_in": "vdW-DF-cx", "starting_structure": "a measured one from the Crystallography Open Database"}, "values": {"longitudinal_sound_speed_of_a_polycrystal_in_km/s": 4.72, "shear_sound_speed_of_a_polycrystal_in_km/s": 2.71, "Debye_mean_of_the_sound_speeds_in_km/s": 2.99, "highest_sound_speed_in_any_direction_in_km/s": 5.03, "lowest_sound_speed_in_any_direction_in_km/s": 2.22, "acoustic_impedance_of_a_polycrystal_in_MRayl": 25.1, "Debye_temperature_from_the_elastic_constants_in_K": 315, "least_lattice_thermal_conductivity_at_300_K_by_Cahill's_model_in_W/(m_K)": 0.66, "lattice_thermal_conductivity_at_300_K_by_Slack's_formula_in_W/(m_K)": 7.3}, "notes_on_the_results": {"notes": ["Sound, from the elastic constants by VASP's vdW-DF-cx: in a polycrystal 4.72 km/s lengthwise and 2.71 in shear, from a bulk modulus of 66.3 GPa, a shear modulus of 39.1 GPa and a density of 5.31 g/cm³. Its acoustic impedance is 25.1 MRayl.", "The three waves' speeds in km/s are 4.37, 3.11 and 3.08 along a; 4.36, 3.11 and 3.11 along c. Over all directions they range from 2.22 to 5.03.", "Debye temperature: 315 K, from a mean speed of 2.99 km/s, which is over the single crystal's directions and weights the slowest waves most.", "Cahill's model gives 0.66 W/(m K) at 300 K for the conductivity that its lattice would have as a glass, which is roughly the least that it could have.", "Slack's formula gives 7.3 W/(m K) at 300 K, for 8 atoms in the primitive cell and a Grüneisen parameter of 1.52, which is only guessed from Poisson's ratio, 0.25. No scattering of phonons was calculated."]}, "run_times": {"this_calculation": ["The learned potential PET-OMat, finite-difference Hessian to precondition DFT's relaxation, 4 runs (8 atoms): 8 to 11 s each on 4 vCPUs (Intel Xeon), summing to 37 s.", "VASP, vdW-DF-cx relaxation in a fixed cell for the elastic constants, 4 runs (8 atoms, 12×12×12 k-mesh, 3 steps): 11 to 38 min each on 16 vCPUs (AMD EPYC), summing to 92 min.", "Together these used 24 vCPU-hours."]}}